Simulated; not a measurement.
{"formula": "PdCrTaO6", "space_group": "P4_2nm", "property": "Bader charges", "method": {"name": "r²SCAN+U (U = 1 eV on Cr), with Bader's analysis of the density", "program": "our DFT code", "known_error": "In our tests on over 100 crystals, our DFT code's and VASP's mean charges of an element differed by 0.01 e in the median, and by about 0.3 e at most, in perchlorates, where our DFT code's match a calculation with all the electrons."}, "notes": ["A Bader charge is not an oxidation state: in a salt it's usually smaller, and in an alloy it also counts how the atoms share the space.", "Our own script averages the atoms' charges, and gives any maximum of the density on a bond between two like atoms of a non-metal or metalloid to those atoms.", "The values leave out spin–orbit coupling.", "The remaining notes are on the crystal's structure and ground state.", "In our tests on oxides, the gap in r²SCAN with a U missed measured ones by 0.5 eV on average, and was about as often too wide as too narrow.", "r²SCAN+U can choose the wrong magnetic order, or give one to a crystal that really has none."], "structure": {"cell": {"a": 4.612, "c": 9.13}, "sites": [["Pd", "2a", 0, 0, 0], ["Cr", "2a", 0, 0, 0.3339], ["Ta", "2a", 0, 0, 0.6654], ["O", "4c", 0.1934, 0.1934, 0.1695], ["O", "4c", 0.1955, 0.1955, 0.5022], ["O", "4c", 0.1974, 0.1974, 0.8293]], "relaxed_in": "r²SCAN+U (U = 1 eV on Cr)", "starting_structure": "a calculated one from the Alexandria database"}, "values": {"mean_charges_e": {"Pd": 1.58, "Cr": 1.95, "Ta": 3.04, "O": -1.1}, "mean_basin_volumes_Å3": {"Pd": 10.9, "Cr": 7.6, "Ta": 9.0, "O": 11.6}}, "ground_state": {"method": "r²SCAN+U", "program": "our DFT code", "energy_above_hull_meV_per_atom": 15, "magnetic_order": "antiferromagnetic"}, "run_times": {"this_property": ["Our DFT code, r²SCAN+U single point with Bader charges (36 atoms, 96 k-points, spin-polarised): 64 s on 16 vCPUs (AMD EPYC)."]}}